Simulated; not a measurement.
{"material": "amorphous Zr₀.₈Hf₀.₂O₂ on 4H-SiC", "family": "amorphous insulators on GaN and silicon carbide", "design": {"channel": "4H-SiC", "host": "Zr", "guest": "Hf", "share": 0.2, "nitrogen": 0}, "what": "one periodic stack of amorphous Zr₀.₈Hf₀.₂O₂ and 4H-SiC(0001), with two interfaces", "formula": "Hf6Zr24C120H24O72Si120", "method": "Quenched from the melt with the learned potential PET-MAD, and partly relaxed in r²SCAN with the channel's inner planes held. The barriers use this stack's line-up, HSE06 edges for the channel, and dielectric-dependent PBE0 edges for the vibrating glass. The channel is two mirrored halves, whose backs are capped with hydrogen and face each other across a gap.", "check_against_measurements": {"summary": "Barriers for holes were compared with 18 photoemission values from three groups, mostly of simple oxides on GaN. A change of insulator within one group's values was 0.63 eV off, against 1.03 eV for predicting no change, but among the metal oxides alone it was hardly better than predicting no change. Barriers for electrons failed the same check (1.6 eV off, no better than no change), and oxynitrides, the interface's own dipole and the other properties are unchecked.", "properties": {"barrier for holes": {"bar": "missed, with an error in a change of 0.63 eV, where 0.5 was allowed and predicting no change gives 1.03", "least_change_taken_as_resolved": "0.65 eV"}}, "failed": {"barrier for electrons": "an error in a change of 1.63 eV, against a bar of 0.50 and 1.60 for predicting no change"}}, "known_limit": "Against 12 measured cases on GaN and SiC, ten of this method's conduction edges were within about 0.8 eV, as often high as low. MgO's was about 3 eV too low, and that of an oxide of Al and Ti 1.5 eV too high. So a change in the barrier for electrons between insulators was no better than predicting none.", "caveats": ["By our own rule, a cell is partly crystallised if its cations' strongest Bragg peak is over half a perfect crystal's. Glassy ones have 0.15 to 0.4 of it, and some lie between.", "The hybrid's gaps of these glasses can miss those of real films by about 2 eV either way. Silica's is 9.9 eV against a measured 8.9 (Afanas'ev and Stesmans, 2000), and MgO's barriers on GaN are 2.3 eV for holes and 0.1 for electrons, against a measured 1.2 and 2.8 (Supardan and colleagues, 2019)."], "quench_ps": 13.8, "partly_crystallised": false, "strongest_bragg_peak_of_the_cations": 0.306, "barriers_ev": {"electrons": 0.204, "holes": 2.183}, "r2scan_gap_at_one_k_point_ev": 2.748, "largest_force_left_ev_angstrom": 0.04, "structure_from_learned_potential": {"lattice_angstrom": [[9.228, 5.328, 0.0], [-9.228, 5.328, 0.0], [0.0, 0.0, 43.679]], "sites_fractional": [["Si", 0.9989, 0.4996, 0.6284], ["Si", 0.169, 0.8335, 0.6291], ["Si", 0.0026, 0.9989, 0.6257], ["Si", 0.1672, 0.3352, 0.6276], ["Si", 0.3351, 0.6688, 0.6284], ["Si", 0.3348, 0.1664, 0.6264], ["Si", 0.4975, 0.4978, 0.6265], ["Si", 0.6687, 0.8336, 0.6285], ["Si", 0.5013, 0.0005, 0.6279], ["Si", 0.6666, 0.3343, 0.6275], ["Si", 0.834, 0.6688, 0.6282], ["Si", 0.8347, 0.1665, 0.6274], ["C", 0.1678, 0.6672, 0.6143], ["C", 0.3337, 0.999, 0.6133], ["C", 0.1685, 0.1688, 0.613], ["C", 0.3329, 0.5018, 0.6132], ["C", 0.5018, 0.8337, 0.6138], ["C", 0.4998, 0.3331, 0.6124], ["C", 0.6659, 0.6658, 0.6137], ["C", 0.8343, 0.9993, 0.613], ["C", 0.6675, 0.1671, 0.6137], ["C", 0.8335, 0.5014, 0.6136], ["C", 0.0026, 0.8318, 0.6129], ["C", 0.0008, 0.3343, 0.6132], ["Si", 0.1668, 0.6669, 0.5704], ["Si", 0.333, 0.9994, 0.57], ["Si", 0.167, 0.1673, 0.5697], ["Si", 0.333, 0.5005, 0.5699], ["Si", 0.5003, 0.8333, 0.5702], ["Si", 0.5, 0.3333, 0.5695], ["Si", 0.6666, 0.6666, 0.5701], ["Si", 0.8331, 0.9997, 0.5698], ["Si", 0.6667, 0.1667, 0.5701], ["Si", 0.8334, 0.5004, 0.5702], ["Si", 0.0006, 0.8326, 0.5698], ["Si", 0.0001, 0.3337, 0.57], ["C", 0.1667, 0.5, 0.5555], ["C", 0.3333, 0.8333, 0.5555], ["C", 0.1667, 1.0, 0.5555], ["C", 0.3333, 0.3333, 0.5555], ["C", 0.5, 0.6667, 0.5555], ["C", 0.5, 0.1667, 0.5555], ["C", 0.6667, 0.5, 0.5555], ["C", 0.8333, 0.8333, 0.5555], ["C", 0.6667, 1.0, 0.5555], ["C", 0.8333, 0.3333, 0.5555], ["C", 0.0, 0.6667, 0.5555], ["C", 0.0, 0.1667, 0.5555], ["Si", 0.1667, 0.5, 0.5121], ["Si", 0.3333, 0.8333, 0.5121], ["Si", 0.1667, 1.0, 0.5121], ["Si", 0.3333, 0.3333, 0.5121], ["Si", 0.5, 0.6667, 0.5121], ["Si", 0.5, 0.1667, 0.5121], ["Si", 0.6667, 0.5, 0.5121], ["Si", 0.8333, 0.8333, 0.5121], ["Si", 0.6667, 1.0, 0.5121], ["Si", 0.8333, 0.3333, 0.5121], ["Si", 0.0, 0.6667, 0.5121], ["Si", 0.0, 0.1667, 0.5121], ["C", 0.1667, 0.6667, 0.4977], ["C", 0.3333, 0.0, 0.4977], ["C", 0.1667, 0.1667, 0.4977], ["C", 0.3333, 0.5, 0.4977], ["C", 0.5, 0.8333, 0.4977], ["C", 0.5, 0.3333, 0.4977], ["C", 0.6667, 0.6667, 0.4977], ["C", 0.8333, 0.0, 0.4977], ["C", 0.6667, 0.1667, 0.4977], ["C", 0.8333, 0.5, 0.4977], ["C", 0.0, 0.8333, 0.4977], ["C", 0.0, 0.3333, 0.4977], ["Si", 0.1667, 0.6667, 0.4545], ["Si", 0.3333, 0.0, 0.4545], ["Si", 0.1667, 0.1667, 0.4545], ["Si", 0.3333, 0.5, 0.4545], ["Si", 0.5, 0.8333, 0.4545], ["Si", 0.5, 0.3333, 0.4545], ["Si", 0.6667, 0.6667, 0.4545], ["Si", 0.8333, 0.0, 0.4545], ["Si", 0.6667, 0.1667, 0.4545], ["Si", 0.8333, 0.5, 0.4545], ["Si", 0.0, 0.8333, 0.4545], ["Si", 0.0, 0.3333, 0.4545], ["C", 1.0, 0.5, 0.4402], ["C", 0.1667, 0.8333, 0.4402], ["C", 0.0, 0.0, 0.4402], ["C", 0.1667, 0.3333, 0.4402], ["C", 0.3333, 0.6667, 0.4402], ["C", 0.3333, 0.1667, 0.4402], ["C", 0.5, 0.5, 0.4402], ["C", 0.6667, 0.8333, 0.4402], ["C", 0.5, 1.0, 0.4402], ["C", 0.6667, 0.3333, 0.4402], ["C", 0.8333, 0.6667, 0.4402], ["C", 0.8333, 0.1667, 0.4402], ["Si", 1.0, 0.5, 0.3968], ["Si", 0.1667, 0.8333, 0.3968], ["Si", 0.0, 0.0, 0.3968], ["Si", 0.1667, 0.3333, 0.3968], ["Si", 0.3333, 0.6667, 0.3968], ["Si", 0.3333, 0.1667, 0.3968], ["Si", 0.5, 0.5, 0.3968], ["Si", 0.6667, 0.8333, 0.3968], ["Si", 0.5, 1.0, 0.3968], ["Si", 0.6667, 0.3333, 0.3968], ["Si", 0.8333, 0.6667, 0.3968], ["Si", 0.8333, 0.1667, 0.3968], ["C", 0.1667, 0.6667, 0.3824], ["C", 0.3333, 0.0, 0.3824], ["C", 0.1667, 0.1667, 0.3824], ["C", 0.3333, 0.5, 0.3824], ["C", 0.5, 0.8333, 0.3824], ["C", 0.5, 0.3333, 0.3824], ["C", 0.6667, 0.6667, 0.3824], ["C", 0.8333, 0.0, 0.3824], ["C", 0.6667, 0.1667, 0.3824], ["C", 0.8333, 0.5, 0.3824], ["C", 0.0, 0.8333, 0.3824], ["C", 0.0, 0.3333, 0.3824], ["H", 0.1667, 0.6667, 0.3579], ["H", 0.3333, 0.0, 0.3579], ["H", 0.1667, 0.1667, 0.3579], ["H", 0.3333, 0.5, 0.3579], ["H", 0.5, 0.8333, 0.3579], ["H", 0.5, 0.3333, 0.3579], ["H", 0.6667, 0.6667, 0.3579], ["H", 0.8333, 0.0, 0.3579], ["H", 0.6667, 0.1667, 0.3579], ["H", 0.8333, 0.5, 0.3579], ["H", 0.0, 0.8333, 0.3579], ["H", 0.0, 0.3333, 0.3579], ["Si", 0.0008, 0.5063, 0.001], ["Si", 0.1656, 0.8399, 0.9995], ["Si", 0.9973, 0.0015, 0.9986], ["Si", 0.1723, 0.3408, 0.9983], ["Si", 0.3336, 0.6727, 0.0012], ["Si", 0.335, 0.1736, 0.0006], ["Si", 0.5035, 0.5072, 0.002], ["Si", 0.6659, 0.8423, 0.9987], ["Si", 0.4955, 0.0027, 0.0014], ["Si", 0.6666, 0.336, 0.0003], ["Si", 0.8342, 0.6681, 0.9994], ["Si", 0.8311, 0.1707, 0.9991], ["C", 0.1663, 0.6732, 0.0146], ["C", 0.3308, 0.0047, 0.0147], ["C", 0.1657, 0.1705, 0.0128], ["C", 0.3342, 0.5047, 0.0149], ["C", 0.4996, 0.8379, 0.0149], ["C", 0.5012, 0.3374, 0.015], ["C", 0.6707, 0.6752, 0.0135], ["C", 0.8343, 0.0054, 0.0137], ["C", 0.6647, 0.169, 0.0147], ["C", 0.8327, 0.5025, 0.0147], ["C", 0.9986, 0.836, 0.014], ["C", 0.0024, 0.3375, 0.0129], ["Si", 0.1664, 0.6681, 0.0577], ["Si", 0.3326, 0.0006, 0.0578], ["Si", 0.1661, 0.1673, 0.057], ["Si", 0.333, 0.5004, 0.0578], ["Si", 0.5003, 0.8341, 0.0578], ["Si", 0.5002, 0.3336, 0.0579], ["Si", 0.668, 0.6689, 0.0573], ["Si", 0.8336, 0.0008, 0.0571], ["Si", 0.6664, 0.167, 0.0577], ["Si", 0.8332, 0.5005, 0.0578], ["Si", 0.9995, 0.8336, 0.0573], ["Si", 0.0006, 0.3337, 0.057], ["C", 0.1667, 0.5, 0.0719], ["C", 0.3333, 0.8333, 0.0719], ["C", 0.1667, 1.0, 0.0719], ["C", 0.3333, 0.3333, 0.0719], ["C", 0.5, 0.6667, 0.0719], ["C", 0.5, 0.1667, 0.0719], ["C", 0.6667, 0.5, 0.0719], ["C", 0.8333, 0.8333, 0.0719], ["C", 0.6667, 1.0, 0.0719], ["C", 0.8333, 0.3333, 0.0719], ["C", 0.0, 0.6667, 0.0719], ["C", 0.0, 0.1667, 0.0719], ["Si", 0.1667, 0.5, 0.1153], ["Si", 0.3333, 0.8333, 0.1153], ["Si", 0.1667, 1.0, 0.1153], ["Si", 0.3333, 0.3333, 0.1153], ["Si", 0.5, 0.6667, 0.1153], ["Si", 0.5, 0.1667, 0.1153], ["Si", 0.6667, 0.5, 0.1153], ["Si", 0.8333, 0.8333, 0.1153], ["Si", 0.6667, 1.0, 0.1153], ["Si", 0.8333, 0.3333, 0.1153], ["Si", 0.0, 0.6667, 0.1153], ["Si", 0.0, 0.1667, 0.1153], ["C", 0.1667, 0.6667, 0.1297], ["C", 0.3333, 0.0, 0.1297], ["C", 0.1667, 0.1667, 0.1297], ["C", 0.3333, 0.5, 0.1297], ["C", 0.5, 0.8333, 0.1297], ["C", 0.5, 0.3333, 0.1297], ["C", 0.6667, 0.6667, 0.1297], ["C", 0.8333, 0.0, 0.1297], ["C", 0.6667, 0.1667, 0.1297], ["C", 0.8333, 0.5, 0.1297], ["C", 0.0, 0.8333, 0.1297], ["C", 0.0, 0.3333, 0.1297], ["Si", 0.1667, 0.6667, 0.1729], ["Si", 0.3333, 0.0, 0.1729], ["Si", 0.1667, 0.1667, 0.1729], ["Si", 0.3333, 0.5, 0.1729], ["Si", 0.5, 0.8333, 0.1729], ["Si", 0.5, 0.3333, 0.1729], ["Si", 0.6667, 0.6667, 0.1729], ["Si", 0.8333, 0.0, 0.1729], ["Si", 0.6667, 0.1667, 0.1729], ["Si", 0.8333, 0.5, 0.1729], ["Si", 0.0, 0.8333, 0.1729], ["Si", 0.0, 0.3333, 0.1729], ["C", 1.0, 0.5, 0.1872], ["C", 0.1667, 0.8333, 0.1872], ["C", 0.0, 0.0, 0.1872], ["C", 0.1667, 0.3333, 0.1872], ["C", 0.3333, 0.6667, 0.1872], ["C", 0.3333, 0.1667, 0.1872], ["C", 0.5, 0.5, 0.1872], ["C", 0.6667, 0.8333, 0.1872], ["C", 0.5, 1.0, 0.1872], ["C", 0.6667, 0.3333, 0.1872], ["C", 0.8333, 0.6667, 0.1872], ["C", 0.8333, 0.1667, 0.1872], ["Si", 1.0, 0.5, 0.2306], ["Si", 0.1667, 0.8333, 0.2306], ["Si", 0.0, 0.0, 0.2306], ["Si", 0.1667, 0.3333, 0.2306], ["Si", 0.3333, 0.6667, 0.2306], ["Si", 0.3333, 0.1667, 0.2306], ["Si", 0.5, 0.5, 0.2306], ["Si", 0.6667, 0.8333, 0.2306], ["Si", 0.5, 1.0, 0.2306], ["Si", 0.6667, 0.3333, 0.2306], ["Si", 0.8333, 0.6667, 0.2306], ["Si", 0.8333, 0.1667, 0.2306], ["C", 0.1667, 0.6667, 0.245], ["C", 0.3333, 0.0, 0.245], ["C", 0.1667, 0.1667, 0.245], ["C", 0.3333, 0.5, 0.245], ["C", 0.5, 0.8333, 0.245], ["C", 0.5, 0.3333, 0.245], ["C", 0.6667, 0.6667, 0.245], ["C", 0.8333, 0.0, 0.245], ["C", 0.6667, 0.1667, 0.245], ["C", 0.8333, 0.5, 0.245], ["C", 0.0, 0.8333, 0.245], ["C", 0.0, 0.3333, 0.245], ["H", 0.1667, 0.6667, 0.2695], ["H", 0.3333, 0.0, 0.2695], ["H", 0.1667, 0.1667, 0.2695], ["H", 0.3333, 0.5, 0.2695], ["H", 0.5, 0.8333, 0.2695], ["H", 0.5, 0.3333, 0.2695], ["H", 0.6667, 0.6667, 0.2695], ["H", 0.8333, 0.0, 0.2695], ["H", 0.6667, 0.1667, 0.2695], ["H", 0.8333, 0.5, 0.2695], ["H", 0.0, 0.8333, 0.2695], ["H", 0.0, 0.3333, 0.2695], ["Zr", 0.3556, 0.5233, 0.6974], ["O", 0.0576, 0.5323, 0.8502], ["Zr", 0.4939, 0.9828, 0.8192], ["O", 0.3391, 0.5087, 0.9085], ["O", 0.4538, 0.3485, 0.7802], ["O", 0.8009, 0.116, 0.9003], ["Zr", 0.244, 0.6307, 0.8151], ["O", 0.9194, 0.6398, 0.9043], ["O", 0.6524, 0.3363, 0.6645], ["O", 0.8549, 0.6618, 0.7839], ["Zr", 0.3914, 0.8643, 0.6999], ["Zr", 0.5713, 0.8171, 0.7573], ["O", 0.0605, 0.5679, 0.7894], ["O", 0.8113, 0.1676, 0.9622], ["Hf", 0.9756, 0.8313, 0.9323], ["Hf", 0.9922, 0.2353, 0.6968], ["O", 0.4126, 0.7963, 0.7908], ["O", 0.8707, 0.6313, 0.8455], ["O", 0.1594, 0.0126, 0.7777], ["Zr", 0.1675, 0.014, 0.6965], ["O", 0.5798, 0.6434, 0.7858], ["Zr", 0.7744, 0.949, 0.8727], ["O", 0.9883, 0.4164, 0.9118], ["Zr", 0.829, 0.8446, 0.6966], ["O", 0.321, 0.6712, 0.9642], ["O", 0.1776, 0.8372, 0.6676], ["Hf", 0.0883, 0.4425, 0.7557], ["O", 0.2377, 0.6889, 0.9019], ["O", 0.154, 0.9034, 0.9038], ["O", 0.5015, 0.4859, 0.7217], ["Zr", 0.9069, 0.3075, 0.8722], ["O", 0.3025, 0.9632, 0.7226], ["O", 0.848, 0.8324, 0.8971], ["O", 0.1792, 0.3894, 0.7218], ["O", 0.7428, 0.3449, 0.8882], ["O", 0.9877, 0.2653, 0.7826], ["O", 0.4134, 0.7018, 0.7249], ["O", 0.1658, 0.858, 0.9615], ["O", 0.5602, 0.4346, 0.8475], ["O", 0.6578, 0.8642, 0.9621], ["Zr", 0.9711, 0.6247, 0.6989], ["O", 0.2688, 0.4959, 0.7858], ["O", 0.3415, 0.6729, 0.6669], ["O", 0.6804, 0.8337, 0.6659], ["O", 0.1708, 0.3428, 0.6657], ["O", 0.4938, 0.9912, 0.6652], ["Zr", 0.3334, 0.0284, 0.9315], ["O", 0.5836, 0.8606, 0.9007], ["O", 0.6016, 0.4647, 0.909], ["O", 0.715, 0.7722, 0.7359], ["O", 0.1006, 0.6031, 0.7273], ["O", 0.001, 0.8243, 0.7135], ["O", 0.738, 0.3827, 0.776], ["Zr", 0.354, 0.1425, 0.7593], ["Zr", 0.0987, 0.7258, 0.8712], ["O", 0.3529, 0.2053, 0.904], ["O", 0.8908, 0.9425, 0.8194], ["O", 0.6681, 0.9971, 0.8396], ["Hf", 0.8644, 0.1195, 0.8111], ["O", 0.6212, 0.7159, 0.8603], ["O", 0.3428, 0.1847, 0.9622], ["Zr", 0.1823, 0.5296, 0.9346], ["O", 0.7762, 0.5293, 0.7193], ["Zr", 0.3974, 0.3808, 0.9319], ["Zr", 0.8265, 0.4561, 0.9313], ["O", 0.2934, 0.2018, 0.7194], ["O", 0.0127, 0.9938, 0.6628], ["O", 0.994, 0.5019, 0.6656], ["O", 0.5146, 0.0867, 0.9084], ["O", 0.841, 0.6849, 0.6657], ["Zr", 0.8725, 0.4939, 0.8112], ["O", 0.0033, 0.513, 0.9631], ["O", 0.131, 0.8287, 0.8311], ["O", 0.4801, 0.0019, 0.9635], ["O", 0.8455, 0.1685, 0.6645], ["O", 0.676, 0.343, 0.9628], ["O", 0.4933, 0.0918, 0.7804], ["O", 0.1977, 0.3607, 0.9601], ["Zr", 0.6497, 0.0171, 0.9349], ["O", 0.4786, 0.4817, 0.6643], ["O", 0.8469, 0.6602, 0.9611], ["O", 0.5766, 0.9783, 0.7276], ["Hf", 0.7186, 0.6106, 0.8753], ["O", 0.9547, 0.1608, 0.8546], ["O", 0.6963, 0.0233, 0.7799], ["Zr", 0.6863, 0.1852, 0.7509], ["Zr", 0.418, 0.6926, 0.8793], ["O", 0.9902, 0.9835, 0.961], ["O", 0.5548, 0.2411, 0.7296], ["Zr", 0.0024, 0.8574, 0.802], ["O", 0.5082, 0.5063, 0.9651], ["O", 0.3495, 0.798, 0.8491], ["O", 0.9685, 0.0549, 0.7136], ["O", 0.3372, 0.1647, 0.6644], ["O", 0.3389, 0.5437, 0.8429], ["O", 0.8182, 0.2912, 0.8287], ["Hf", 0.5277, 0.2545, 0.8771], ["Zr", 0.504, 0.3261, 0.6936], ["O", 0.8896, 0.291, 0.7291], ["Zr", 0.4458, 0.4834, 0.8111], ["Zr", 0.6702, 0.5329, 0.7554], ["O", 0.4573, 0.1163, 0.844]]}, "structure_after_r2scan": {"lattice_angstrom": [[9.228, 5.328, 0.0], [-9.228, 5.328, 0.0], [0.0, 0.0, 43.679]], "sites_fractional": [["Si", 0.999, 0.4986, 0.6277], ["Si", 0.1697, 0.8311, 0.6275], ["Si", 0.0031, 0.9988, 0.627], ["Si", 0.1671, 0.3331, 0.6274], ["Si", 0.3356, 0.6659, 0.6282], ["Si", 0.3363, 0.1643, 0.6261], ["Si", 0.4975, 0.4946, 0.627], ["Si", 0.6687, 0.8317, 0.6285], ["Si", 0.5021, 0.999, 0.6271], ["Si", 0.6674, 0.3328, 0.6268], ["Si", 0.8338, 0.6669, 0.6278], ["Si", 0.8342, 0.1652, 0.6266], ["C", 0.1686, 0.6647, 0.6137], ["C", 0.3346, 0.9976, 0.6126], ["C", 0.1689, 0.1669, 0.6133], ["C", 0.3335, 0.4994, 0.6133], ["C", 0.502, 0.8318, 0.6137], ["C", 0.5004, 0.3315, 0.6122], ["C", 0.6654, 0.6638, 0.6138], ["C", 0.8349, 0.9977, 0.6132], ["C", 0.6677, 0.1659, 0.613], ["C", 0.8339, 0.5004, 0.6131], ["C", 0.0024, 0.832, 0.6132], ["C", 0.001, 0.3332, 0.613], ["Si", 0.1671, 0.6663, 0.5701], ["Si", 0.3334, 0.9993, 0.5696], ["Si", 0.1669, 0.1668, 0.5698], ["Si", 0.3331, 0.5001, 0.5699], ["Si", 0.5004, 0.8328, 0.5702], ["Si", 0.5, 0.3331, 0.5694], ["Si", 0.6663, 0.666, 0.5702], ["Si", 0.8334, 0.9992, 0.57], ["Si", 0.6667, 0.1665, 0.5698], ["Si", 0.8333, 0.5002, 0.57], ["Si", 0.0004, 0.8329, 0.5699], ["Si", 0.0003, 0.3335, 0.5699], ["C", 0.1667, 0.5, 0.5555], ["C", 0.3333, 0.8333, 0.5555], ["C", 0.1667, 1.0, 0.5555], ["C", 0.3333, 0.3333, 0.5555], ["C", 0.5, 0.6667, 0.5555], ["C", 0.5, 0.1667, 0.5555], ["C", 0.6667, 0.5, 0.5555], ["C", 0.8333, 0.8333, 0.5555], ["C", 0.6667, 1.0, 0.5555], ["C", 0.8333, 0.3333, 0.5555], ["C", 0.0, 0.6667, 0.5555], ["C", 0.0, 0.1667, 0.5555], ["Si", 0.1667, 0.5, 0.5121], ["Si", 0.3333, 0.8333, 0.5121], ["Si", 0.1667, 1.0, 0.5121], ["Si", 0.3333, 0.3333, 0.5121], ["Si", 0.5, 0.6667, 0.5121], ["Si", 0.5, 0.1667, 0.5121], ["Si", 0.6667, 0.5, 0.5121], ["Si", 0.8333, 0.8333, 0.5121], ["Si", 0.6667, 1.0, 0.5121], ["Si", 0.8333, 0.3333, 0.5121], ["Si", 0.0, 0.6667, 0.5121], ["Si", 0.0, 0.1667, 0.5121], ["C", 0.1667, 0.6667, 0.4977], ["C", 0.3333, 0.0, 0.4977], ["C", 0.1667, 0.1667, 0.4977], ["C", 0.3333, 0.5, 0.4977], ["C", 0.5, 0.8333, 0.4977], ["C", 0.5, 0.3333, 0.4977], ["C", 0.6667, 0.6667, 0.4977], ["C", 0.8333, 0.0, 0.4977], ["C", 0.6667, 0.1667, 0.4977], ["C", 0.8333, 0.5, 0.4977], ["C", 0.0, 0.8333, 0.4977], ["C", 0.0, 0.3333, 0.4977], ["Si", 0.1667, 0.6667, 0.4545], ["Si", 0.3333, 0.0, 0.4545], ["Si", 0.1667, 0.1667, 0.4545], ["Si", 0.3333, 0.5, 0.4545], ["Si", 0.5, 0.8333, 0.4545], ["Si", 0.5, 0.3333, 0.4545], ["Si", 0.6667, 0.6667, 0.4545], ["Si", 0.8333, 0.0, 0.4545], ["Si", 0.6667, 0.1667, 0.4545], ["Si", 0.8333, 0.5, 0.4545], ["Si", 0.0, 0.8333, 0.4545], ["Si", 0.0, 0.3333, 0.4545], ["C", 1.0, 0.5, 0.4402], ["C", 0.1667, 0.8333, 0.4402], ["C", 0.0, 0.0, 0.4402], ["C", 0.1667, 0.3333, 0.4402], ["C", 0.3333, 0.6667, 0.4402], ["C", 0.3333, 0.1667, 0.4402], ["C", 0.5, 0.5, 0.4402], ["C", 0.6667, 0.8333, 0.4402], ["C", 0.5, 1.0, 0.4402], ["C", 0.6667, 0.3333, 0.4402], ["C", 0.8333, 0.6667, 0.4402], ["C", 0.8333, 0.1667, 0.4402], ["Si", 1.0, 0.5, 0.3968], ["Si", 0.1667, 0.8333, 0.3968], ["Si", 0.0, 0.0, 0.3968], ["Si", 0.1667, 0.3333, 0.3968], ["Si", 0.3333, 0.6667, 0.3968], ["Si", 0.3333, 0.1667, 0.3968], ["Si", 0.5, 0.5, 0.3968], ["Si", 0.6667, 0.8333, 0.3968], ["Si", 0.5, 1.0, 0.3968], ["Si", 0.6667, 0.3333, 0.3968], ["Si", 0.8333, 0.6667, 0.3968], ["Si", 0.8333, 0.1667, 0.3968], ["C", 0.1667, 0.6667, 0.3824], ["C", 0.3333, 0.0, 0.3824], ["C", 0.1667, 0.1667, 0.3824], ["C", 0.3333, 0.5, 0.3824], ["C", 0.5, 0.8333, 0.3824], ["C", 0.5, 0.3333, 0.3824], ["C", 0.6667, 0.6667, 0.3824], ["C", 0.8333, 0.0, 0.3824], ["C", 0.6667, 0.1667, 0.3824], ["C", 0.8333, 0.5, 0.3824], ["C", 0.0, 0.8333, 0.3824], ["C", 0.0, 0.3333, 0.3824], ["H", 0.1667, 0.6667, 0.3579], ["H", 0.3333, 0.0, 0.3579], ["H", 0.1667, 0.1667, 0.3579], ["H", 0.3333, 0.5, 0.3579], ["H", 0.5, 0.8333, 0.3579], ["H", 0.5, 0.3333, 0.3579], ["H", 0.6667, 0.6667, 0.3579], ["H", 0.8333, 0.0, 0.3579], ["H", 0.6667, 0.1667, 0.3579], ["H", 0.8333, 0.5, 0.3579], ["H", 0.0, 0.8333, 0.3579], ["H", 0.0, 0.3333, 0.3579], ["Si", 0.9995, 0.5024, 0.001], ["Si", 0.1645, 0.8362, 0.9999], ["Si", 0.9959, 0.9972, 0.9983], ["Si", 0.1706, 0.3362, 0.9986], ["Si", 0.3319, 0.6685, 0.001], ["Si", 0.3339, 0.17, 0.0006], ["Si", 0.5018, 0.5037, 0.0017], ["Si", 0.6648, 0.8379, 0.9991], ["Si", 0.4944, 0.9993, 0.0017], ["Si", 0.6651, 0.3327, 0.0005], ["Si", 0.8328, 0.6642, 0.9996], ["Si", 0.8291, 0.1668, 0.9991], ["C", 0.1652, 0.6698, 0.0146], ["C", 0.33, 0.0019, 0.0148], ["C", 0.1643, 0.1664, 0.0127], ["C", 0.3334, 0.5016, 0.0148], ["C", 0.4981, 0.8343, 0.0149], ["C", 0.4999, 0.3347, 0.0149], ["C", 0.6691, 0.6713, 0.0135], ["C", 0.8335, 0.0022, 0.0136], ["C", 0.6636, 0.166, 0.0148], ["C", 0.8318, 0.4992, 0.0148], ["C", 0.9974, 0.8327, 0.014], ["C", 0.0007, 0.334, 0.0128], ["Si", 0.1662, 0.6675, 0.0577], ["Si", 0.3325, 0.0002, 0.0579], ["Si", 0.1657, 0.1665, 0.057], ["Si", 0.333, 0.5, 0.0577], ["Si", 0.4999, 0.8333, 0.0578], ["Si", 0.4999, 0.3331, 0.0579], ["Si", 0.6677, 0.6682, 0.0573], ["Si", 0.8335, 0.0003, 0.057], ["Si", 0.6661, 0.1664, 0.0577], ["Si", 0.833, 0.4999, 0.0578], ["Si", 0.9992, 0.833, 0.0574], ["Si", 0.0003, 0.333, 0.057], ["C", 0.1667, 0.5, 0.0719], ["C", 0.3333, 0.8333, 0.0719], ["C", 0.1667, 1.0, 0.0719], ["C", 0.3333, 0.3333, 0.0719], ["C", 0.5, 0.6667, 0.0719], ["C", 0.5, 0.1667, 0.0719], ["C", 0.6667, 0.5, 0.0719], ["C", 0.8333, 0.8333, 0.0719], ["C", 0.6667, 1.0, 0.0719], ["C", 0.8333, 0.3333, 0.0719], ["C", 0.0, 0.6667, 0.0719], ["C", 0.0, 0.1667, 0.0719], ["Si", 0.1667, 0.5, 0.1153], ["Si", 0.3333, 0.8333, 0.1153], ["Si", 0.1667, 1.0, 0.1153], ["Si", 0.3333, 0.3333, 0.1153], ["Si", 0.5, 0.6667, 0.1153], ["Si", 0.5, 0.1667, 0.1153], ["Si", 0.6667, 0.5, 0.1153], ["Si", 0.8333, 0.8333, 0.1153], ["Si", 0.6667, 1.0, 0.1153], ["Si", 0.8333, 0.3333, 0.1153], ["Si", 0.0, 0.6667, 0.1153], ["Si", 0.0, 0.1667, 0.1153], ["C", 0.1667, 0.6667, 0.1297], ["C", 0.3333, 0.0, 0.1297], ["C", 0.1667, 0.1667, 0.1297], ["C", 0.3333, 0.5, 0.1297], ["C", 0.5, 0.8333, 0.1297], ["C", 0.5, 0.3333, 0.1297], ["C", 0.6667, 0.6667, 0.1297], ["C", 0.8333, 0.0, 0.1297], ["C", 0.6667, 0.1667, 0.1297], ["C", 0.8333, 0.5, 0.1297], ["C", 0.0, 0.8333, 0.1297], ["C", 0.0, 0.3333, 0.1297], ["Si", 0.1667, 0.6667, 0.1729], ["Si", 0.3333, 0.0, 0.1729], ["Si", 0.1667, 0.1667, 0.1729], ["Si", 0.3333, 0.5, 0.1729], ["Si", 0.5, 0.8333, 0.1729], ["Si", 0.5, 0.3333, 0.1729], ["Si", 0.6667, 0.6667, 0.1729], ["Si", 0.8333, 0.0, 0.1729], ["Si", 0.6667, 0.1667, 0.1729], ["Si", 0.8333, 0.5, 0.1729], ["Si", 0.0, 0.8333, 0.1729], ["Si", 0.0, 0.3333, 0.1729], ["C", 1.0, 0.5, 0.1872], ["C", 0.1667, 0.8333, 0.1872], ["C", 0.0, 0.0, 0.1872], ["C", 0.1667, 0.3333, 0.1872], ["C", 0.3333, 0.6667, 0.1872], ["C", 0.3333, 0.1667, 0.1872], ["C", 0.5, 0.5, 0.1872], ["C", 0.6667, 0.8333, 0.1872], ["C", 0.5, 1.0, 0.1872], ["C", 0.6667, 0.3333, 0.1872], ["C", 0.8333, 0.6667, 0.1872], ["C", 0.8333, 0.1667, 0.1872], ["Si", 1.0, 0.5, 0.2306], ["Si", 0.1667, 0.8333, 0.2306], ["Si", 0.0, 0.0, 0.2306], ["Si", 0.1667, 0.3333, 0.2306], ["Si", 0.3333, 0.6667, 0.2306], ["Si", 0.3333, 0.1667, 0.2306], ["Si", 0.5, 0.5, 0.2306], ["Si", 0.6667, 0.8333, 0.2306], ["Si", 0.5, 1.0, 0.2306], ["Si", 0.6667, 0.3333, 0.2306], ["Si", 0.8333, 0.6667, 0.2306], ["Si", 0.8333, 0.1667, 0.2306], ["C", 0.1667, 0.6667, 0.245], ["C", 0.3333, 0.0, 0.245], ["C", 0.1667, 0.1667, 0.245], ["C", 0.3333, 0.5, 0.245], ["C", 0.5, 0.8333, 0.245], ["C", 0.5, 0.3333, 0.245], ["C", 0.6667, 0.6667, 0.245], ["C", 0.8333, 0.0, 0.245], ["C", 0.6667, 0.1667, 0.245], ["C", 0.8333, 0.5, 0.245], ["C", 0.0, 0.8333, 0.245], ["C", 0.0, 0.3333, 0.245], ["H", 0.1667, 0.6667, 0.2695], ["H", 0.3333, 0.0, 0.2695], ["H", 0.1667, 0.1667, 0.2695], ["H", 0.3333, 0.5, 0.2695], ["H", 0.5, 0.8333, 0.2695], ["H", 0.5, 0.3333, 0.2695], ["H", 0.6667, 0.6667, 0.2695], ["H", 0.8333, 0.0, 0.2695], ["H", 0.6667, 0.1667, 0.2695], ["H", 0.8333, 0.5, 0.2695], ["H", 0.0, 0.8333, 0.2695], ["H", 0.0, 0.3333, 0.2695], ["Zr", 0.3454, 0.5022, 0.6973], ["O", 0.051, 0.511, 0.8505], ["Zr", 0.4865, 0.9544, 0.8183], ["O", 0.3342, 0.4923, 0.9087], ["O", 0.4457, 0.3205, 0.7798], ["O", 0.7941, 0.101, 0.9011], ["Zr", 0.2312, 0.5991, 0.8156], ["O", 0.9166, 0.6257, 0.9044], ["O", 0.6569, 0.3346, 0.6638], ["O", 0.8442, 0.6397, 0.7833], ["Zr", 0.4106, 0.8568, 0.6987], ["Zr", 0.56, 0.7876, 0.758], ["O", 0.0504, 0.5481, 0.79], ["O", 0.8072, 0.1617, 0.962], ["Hf", 0.974, 0.8206, 0.9328], ["Hf", 0.9837, 0.2168, 0.6957], ["O", 0.3964, 0.7638, 0.7904], ["O", 0.8607, 0.6078, 0.8449], ["O", 0.1639, 0.9807, 0.7758], ["Zr", 0.1747, 0.99, 0.6944], ["O", 0.5603, 0.6117, 0.7864], ["Zr", 0.7643, 0.93, 0.875], ["O", 0.9852, 0.4008, 0.9123], ["Zr", 0.8199, 0.8347, 0.6978], ["O", 0.318, 0.6636, 0.964], ["O", 0.1789, 0.8327, 0.6656], ["Hf", 0.0633, 0.4218, 0.7542], ["O", 0.2339, 0.6713, 0.9016], ["O", 0.152, 0.8879, 0.904], ["O", 0.4841, 0.4592, 0.7224], ["Zr", 0.902, 0.2898, 0.8729], ["O", 0.3062, 0.9394, 0.7211], ["O", 0.8474, 0.8186, 0.8971], ["O", 0.1661, 0.3705, 0.7226], ["O", 0.7387, 0.3288, 0.8891], ["O", 0.9149, 0.2429, 0.7788], ["O", 0.4044, 0.6805, 0.7249], ["O", 0.1642, 0.8521, 0.9618], ["O", 0.5528, 0.4127, 0.8476], ["O", 0.6578, 0.8559, 0.9622], ["Zr", 0.9511, 0.6051, 0.6984], ["O", 0.2382, 0.4496, 0.7878], ["O", 0.3439, 0.6655, 0.6667], ["O", 0.6777, 0.83, 0.6662], ["O", 0.1682, 0.3378, 0.6656], ["O", 0.4977, 0.9909, 0.6645], ["Zr", 0.3301, 0.0183, 0.9317], ["O", 0.575, 0.8448, 0.9018], ["O", 0.6013, 0.4517, 0.9095], ["O", 0.7016, 0.7391, 0.7366], ["O", 0.0745, 0.5816, 0.7286], ["O", 0.9958, 0.8133, 0.7127], ["O", 0.7294, 0.3643, 0.7754], ["Zr", 0.3555, 0.1177, 0.7578], ["Zr", 0.0965, 0.7091, 0.8719], ["O", 0.3524, 0.1926, 0.9034], ["O", 0.9024, 0.9388, 0.8123], ["O", 0.662, 0.9691, 0.8394], ["Hf", 0.8482, 0.094, 0.8116], ["O", 0.6181, 0.7006, 0.8617], ["O", 0.342, 0.178, 0.9622], ["Zr", 0.1787, 0.5161, 0.9354], ["O", 0.7528, 0.5044, 0.7174], ["Zr", 0.3995, 0.3701, 0.9321], ["Zr", 0.8236, 0.4426, 0.9316], ["O", 0.2871, 0.1746, 0.719], ["O", 0.0146, 1.0, 0.665], ["O", 0.9928, 0.5012, 0.6649], ["O", 0.5088, 0.0699, 0.9083], ["O", 0.8393, 0.6797, 0.6654], ["Zr", 0.8599, 0.4675, 0.8114], ["O", 0.0014, 0.5062, 0.963], ["O", 0.1234, 0.8143, 0.8327], ["O", 0.4781, 0.9957, 0.9639], ["O", 0.8418, 0.1651, 0.6635], ["O", 0.6723, 0.3366, 0.963], ["O", 0.4932, 0.0693, 0.7803], ["O", 0.1937, 0.3516, 0.9605], ["Zr", 0.6447, 0.0055, 0.9359], ["O", 0.4773, 0.4725, 0.6648], ["O", 0.8451, 0.6533, 0.9614], ["O", 0.5853, 0.9574, 0.7276], ["Hf", 0.7149, 0.5931, 0.8753], ["O", 0.9422, 0.1362, 0.8544], ["O", 0.6762, 0.9867, 0.782], ["Zr", 0.6939, 0.1658, 0.7523], ["Zr", 0.4132, 0.6728, 0.8794], ["O", 0.9889, 0.9759, 0.9607], ["O", 0.5553, 0.2155, 0.7287], ["Zr", 0.002, 0.8344, 0.8002], ["O", 0.506, 0.5014, 0.9647], ["O", 0.3411, 0.7726, 0.8485], ["O", 0.9206, 0.0329, 0.7163], ["O", 0.3419, 0.1586, 0.664], ["O", 0.3352, 0.5211, 0.8435], ["O", 0.8029, 0.2689, 0.8312], ["Hf", 0.5245, 0.2339, 0.8764], ["Zr", 0.5104, 0.3142, 0.6941], ["O", 0.8804, 0.2838, 0.7244], ["Zr", 0.4271, 0.4478, 0.8109], ["Zr", 0.6593, 0.513, 0.7559], ["O", 0.4584, 0.0923, 0.8441]]}, "definitions": "The barrier for holes is the channel's valence edge less the insulator's, and that for electrons is the insulator's conduction edge less the channel's. By our own rule, the glass's valence edge passes over one filled level for every 20 anions, which in oxides usually puts it 0.2 to 0.7 eV under the highest, and with nitrogen can put it further. Its conduction edge passes over up to as many empty levels that are spread over fewer than ten atoms.", "run_times": ["r²SCAN and HSE06 on the channel's crystal (8 atoms): 8 s on 16 vCPUs (Intel Xeon).", "melt, quench and vibrations of the glass with PET-MAD, 6 runs (105 atoms): 776 to 2,480 s each on 4 vCPUs (AMD EPYC, Intel Xeon).", "r²SCAN relaxation of the glass in the DFT code, 6 runs (105 atoms): 126 to 591 s each on 16 vCPUs (AMD EPYC, Intel Xeon).", "levels of the glass in the DFT code, once with HSE06 and twice with dielectric-dependent PBE0, 6 runs (105 atoms): 230 to 538 s each on 16 vCPUs (AMD EPYC, Intel Xeon).", "melt and quench of the insulator on the channel with PET-MAD, 10 runs (270 atoms): 775 to 1,828 s each on 16 vCPUs (AMD EPYC, Intel Xeon).", "r²SCAN relaxation of the stack in the DFT code, 10 runs (366 atoms): 192 to 492 s each on 16 vCPUs (AMD EPYC, Intel Xeon)."]}